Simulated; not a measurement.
{"formula": "YbPdH3", "space_group": "Pm-3m", "property": "phonon-limited electrical resistivity", "method": {"name": "Harmonic phonons and their coupling to the electrons by linear response in r²SCAN, without spin–orbit coupling, and then the Boltzmann equation, whose result our own script scales to the converged plasma energy", "program": "dft", "known_error": "In our tests it gave 0.35 to 1.6 times the measured resistivities of 37 compounds, and typically 0.85 times, but no crystal in those tests has f electrons among its bands."}, "notes": ["The mesh of phonons stands for a supercell 13 Å wide. The electrons' smearing of 0.4 eV, with which the phonons were calculated, can hide a weak charge-density wave. For the sums over the Fermi surface, the phonons and their coupling were interpolated onto a much denser mesh.", "The wire is a square one along an edge of the cubic cell, whose walls scatter every electron diffusely. Wires in other directions may differ: in our two tests on cubic metals, they gave up to 7% more in NiAl, and about twice as much in ReO₃.", "In our tests on 20 superconductors, λ in r²SCAN was typically 1.5 times the value inferred from experiment.", "The remaining notes are on the crystal's structure and ground state.", "r²SCAN binds trivalent Yb too weakly, by about 0.6 eV for each Yb atom beyond its usual error, and divalent YbCl₂ by 0.4, in our tests against measurement. It also puts Yb's filled 4f levels too high, which narrows the gap of a compound of divalent Yb or closes it."], "caution": "Some of these results are doubtful; see the notes after them.", "values": {"resistivity_300K_microohm_cm": 8.5, "resistivity_rise_300K_percent_per_K": 0.65, "resistivity_77K_microohm_cm": 0.54, "resistivity_of_8nm_wire_along_best_of_three_axes_300K_microohm_cm": 13, "current_weighted_mean_free_path_300K_nm": 21, "drude_lifetime_300K_fs": 30, "electronic_thermal_conductivity_by_wiedemann_franz_300K_W_per_m_K": 86, "plasma_energy_eV": 4.4, "root_mean_square_fermi_speed_1e6_m_per_s": 0.58, "states_of_both_spins_at_fermi_level_per_eV_per_atom": 0.22, "electron_phonon_coupling_lambda": 0.23, "transport_electron_phonon_coupling": 0.31, "phonon_energy_below_which_half_of_the_transport_coupling_lies_meV": 83, "phonon_energy_below_which_half_of_the_resistivity_at_77K_lies_meV": 10}, "structure": {"cell": {"a": 3.692}, "sites": [["Yb", "1a", 0, 0, 0], ["Pd", "1b", 0.5, 0.5, 0.5], ["H", "3c", 0, 0.5, 0.5]], "relaxed_in": "r²SCAN", "starting_structure": "a calculated one from the Materials Project"}, "ground_state": {"method": "r²SCAN", "program": "dft", "energy_above_hull_meV_per_atom": 12, "magnetic_order": "none"}, "notes_on_the_results": {"notes": ["The density of states is averaged over much less than 0.1 eV, and a mean over that range differs from it.", "In μΩ cm, the resistivity is 1207 times the transport coupling, λ_tr, over the square of the plasma energy in eV, times 0.52 for how fully 300 K excites the phonons, and times 0.85 for the rest: the current favours the states that scatter least, and the bands change within kT of the Fermi level. The rise with temperature and the value at 77 K are by Ziman's formula, which at 77 K lay 10 to 80% above the full Boltzmann equation in our tests.", "The mean free path isn't scaled to the converged plasma energy, and its convergence with the mesh for the Fermi surface wasn't checked. With an eighth of the points on the mesh for the Fermi surface, the resistivity comes out 8% higher, and the wire's differs by 22%. That is usually mostly the coarser mesh's own error, and no error bar. The full mesh's density of states is within 3% of the converged one. The phonons' own mesh wasn't refined.", "r²SCAN treats the f electrons of Yb as ordinary band electrons, which is wrong where they are nearly localised. Their repulsion, which is left out, makes them heavier and scatters the carriers, so the real resistivity may be several times higher. Semilocal functionals put Yb's filled 4f levels too high, which makes metals of some of its compounds that are really insulators, and this may be one. Spin–orbit coupling is left out, which may matter with Yb.", "The remaining notes are on the crystal's structure and ground state.", "Spin–orbit coupling takes the ground state's density of states at the Fermi level from 0.26 to 1.61 per eV per atom. So large a change may come from a sharp peak, and is then unreliable."]}, "run_times": {"this_property": ["r²SCAN single point, 2 runs (5 atoms): 4 s (256 k-points) and 6 s (2,048 k-points) on 4 vCPUs (Intel Xeon).", "r²SCAN relaxation (5 atoms, 686 k-points, 2 steps): 5 s on 4 vCPUs (Intel Xeon).", "r²SCAN DFPT electron–phonon coupling with its ground state, Boltzmann resistivity and Eliashberg equations (5 atoms, 864 k-points, 32-point q-mesh, 16,384-point fine k- and q-mesh): 43 min on 32 vCPUs (AMD EPYC).", "Together these used 23 vCPU-hours."]}}